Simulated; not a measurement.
{"material": "amorphous SiO₂/largely crystalline HfO₂ with an oxide layer of 75% Gd and 25% Dy", "family": "dipole layers between amorphous silica and largely crystalline hafnia", "design": {"dopant": "Dy", "codopant": "Gd", "share": 75}, "added_cations_1e14_per_cm2": {"Dy": 1.81, "Gd": 5.44}, "method": "Learned potentials made this structure. NEP89 quenched the two films, and PET-MAD relaxed them, and then, with every mass set to 25 u, melted the middle of the stack at 5000 K, held it at 3200 K for 4.5 ps, cooled it to 1400 K in 9 ps and then to 100 K, and relaxed it. r²SCAN in VASP at 420 eV (PAW, Γ point, dipole correction) then relaxed it for up to 12 steps, towards 0.12 eV/Å. Atoms tagged 0 stayed where the potentials put them, and those tagged 2 moved as one body. A threshold shift is the vacuum step of a blank, which is the same stack with a layer of HfO₂, less this stack's. The learned potential is poor for open 4f shells, so it melted Y in place of Dy, and only the DFT relaxation tells the two apart. There Dy is trivalent, with its 4f electrons held in the core, so their levels are left out of the gap. The learned potential is poor for open 4f shells, so it melted Y in place of Gd, and only the DFT relaxation tells the two apart. There Gd is trivalent, with its 4f electrons held in the core, so their levels are left out of the gap. Our DFT code has no PAW file of Eu, Gd or Yb with 4f in the core, so VASP calculated these cells. The undoped ones are our DFT code's.", "check_against_measurements": "This method missed its check: for six elements, differences between mean shifts were 0.32 V off, where 0.25 was allowed and predicting no change gives 0.44. That supports a large change's direction, and not its size. The other quantities are unchecked. Measured with Dy alone, in other stacks: about −0.25 V from a 1 nm cap, of which an unknown share reached the interface (Van Elshocht et al., Journal of Vacuum Science and Technology B 27, 209, 2009). Measured with Gd alone, in other stacks: about −0.35 V from a cap of unknown dose, though +0.11 V without the gate's silicon overlayer (Caraveo-Frescas et al., Applied Physics Letters, 2012).", "limits": "There is no silicon channel, gate metal or fixed charge, and the layer was put at the interface by hand. The potentials have no explicit long-range electrostatics. PET-MAD's energies favour large dipoles more than r²SCAN's do, so it probably exaggerates differences between layers. The slab's free faces can set its gap. The melt's height is fixed by an assumed volume for each oxide, which the added thickness mostly repeats.", "note": "This is one small glass. Its step scatters from glass to glass by 0.6 to 1.2 V, depending on the layer, so only the mean of many is a prediction. A state's shares are of its weight inside VASP's PAW spheres, and another division would give other shares.", "caution": "Some of these results are doubtful; see the notes after them.", "zero_of_the_shifts": "The blank only adds HfO₂ to HfO₂, which should shift nothing, yet its vacuum step lies 0.26 ± 0.05 V from that of the stack with no layer, for an unknown cause. So the zero of these shifts is unsure by about that much, and those from the blank were mostly more negative than the measured ones.", "threshold_shift_of_all_cells_V": {"mean": -0.475, "standard_error": 0.069, "cells": 128, "mean_from_the_stack_with_no_layer": -0.21}, "r2SCAN": {"vacuum_step_hafnia_less_silica_eV": -0.255, "slab_gap_eV": 4.046, "highest_filled_state_shares": {"O": 0.89, "Si": 0.0, "Hf": 0.07, "Gd": 0.04, "Dy": 0.0}, "lowest_empty_state_shares": {"O": 0.31, "Si": 0.07, "Hf": 0.13, "Gd": 0.49, "Dy": 0.01}, "threshold_shift_V": -1.305, "largest_force_left_eV_per_angstrom": 0.09, "dopants": {"Dy": {"effective_coordination_number": 6.24, "oxygen_bond_angstrom": 2.318, "share_of_its_oxygens_on_Si": 0.45, "share_of_its_oxygens_on_Hf": 0.45}, "Gd": {"effective_coordination_number": 5.03, "oxygen_bond_angstrom": 2.262, "share_of_its_oxygens_on_Si": 0.47, "share_of_its_oxygens_on_Hf": 0.6}}, "Si_O_Si_bridges": 42, "oxygens_on_one_Si": 12, "O_O_bonds": 0}, "structure_from_the_learned_potentials": {"cell_angstrom": [10.5, 10.5, 29.0], "elements": "O O Si O O O O Si Si O O Si O O O Si O O Si Si Si O O Si O O O Si O O Si Si O O O O O Si Si O O O Si Si O O Si O O Si O O O O O O O O O Si O Si Si O O O O Si Si O O Si O Hf O Hf O Hf Hf O O Hf Hf O O O O Hf O O O O O O O Hf O Hf O Hf O Hf O O Hf O O Hf O O O Hf O Hf O O O O O Hf O O O Hf O O O O Hf Hf O Hf Hf Hf O O O Hf O O O O O Hf O O Gd O O Gd O O Gd O O Gd Gd O O O Dy Gd Dy O", "tags": "01110100010100111001001000001100110001001010111011101010000110101111011111221112112122221122211211111212211122222222111112111212122112122221122211111111111111111111", "positions_angstrom": [[2.293, 9.936, 7.022], [7.83, 0.673, 9.916], [9.486, 4.077, 15.65], [3.016, 5.347, 10.556], [10.026, 10.475, 7.227], [4.33, 9.867, 18.116], [7.614, 9.796, 5.918], [3.198, 8.731, 6.427], [0.568, 2.601, 8.495], [1.513, 9.323, 11.848], [9.346, 1.275, 5.13], [5.072, 0.122, 13.313], [1.461, 1.271, 8.503], [9.196, 4.045, 5.262], [6.053, 2.682, 11.513], [6.566, 6.38, 9.608], [2.915, 7.037, 19.939], [6.15, 9.936, 8.074], [1.002, 10.329, 7.921], [6.084, 4.275, 11.889], [3.392, 6.002, 7.304], [3.493, 7.612, 7.58], [7.148, 4.434, 13.059], [0.441, 7.893, 5.627], [5.853, 1.203, 6.112], [0.282, 7.858, 7.269], [1.754, 5.787, 7.37], [6.083, 5.442, 6.569], [4.599, 4.59, 12.497], [5.19, 0.486, 10.321], [0.398, 6.431, 8.079], [9.341, 2.633, 6.051], [6.326, 5.019, 10.466], [3.716, 2.791, 10.236], [2.081, 8.043, 5.355], [0.166, 2.857, 6.953], [4.703, 9.292, 5.946], [3.06, 4.109, 9.536], [6.062, 10.117, 6.457], [10.09, 9.16, 5.046], [6.627, 0.346, 13.585], [6.029, 2.026, 8.573], [3.256, 5.434, 12.158], [9.2, 10.286, 5.822], [0.896, 9.404, 9.252], [1.507, 3.735, 9.2], [0.36, 9.518, 10.78], [9.614, 5.577, 7.483], [10.217, 0.481, 10.99], [4.728, 1.846, 11.083], [9.763, 2.542, 9.471], [6.267, 6.156, 8.012], [5.633, 7.488, 10.424], [4.55, 5.86, 6.102], [3.81, 7.01, 12.395], [10.116, 6.56, 5.115], [7.469, 5.895, 5.796], [5.995, 3.833, 6.573], [8.076, 2.392, 7.03], [6.368, 0.578, 9.223], [4.858, 9.232, 12.409], [9.087, 5.544, 5.907], [9.069, 1.523, 10.572], [3.85, 4.76, 8.273], [9.669, 8.441, 11.04], [9.424, 5.878, 11.863], [8.103, 6.835, 9.732], [9.448, 6.903, 10.635], [6.465, 2.39, 7.055], [8.836, 2.442, 11.868], [0.239, 6.484, 9.666], [5.324, 7.699, 12.013], [6.305, 4.646, 20.274], [6.235, 8.378, 17.706], [4.63, 0.481, 21.945], [8.122, 1.742, 23.524], [9.075, 0.899, 15.002], [2.848, 8.414, 18.552], [3.048, 3.172, 18.414], [6.368, 2.894, 23.952], [5.824, 2.222, 15.759], [4.638, 0.843, 16.463], [9.868, 4.328, 22.421], [8.266, 4.636, 18.235], [4.629, 5.73, 21.939], [9.875, 0.452, 23.898], [1.119, 0.486, 21.94], [4.624, 6.99, 23.521], [6.332, 10.266, 20.245], [9.834, 3.589, 14.135], [9.878, 8.143, 23.951], [8.125, 8.458, 22.137], [4.627, 8.457, 22.132], [1.34, 9.864, 18.312], [2.914, 9.726, 20.297], [4.623, 1.743, 23.524], [10.03, 2.994, 16.691], [4.655, 5.848, 19.626], [7.84, 4.093, 15.617], [9.619, 3.132, 18.789], [4.193, 1.251, 12.497], [1.12, 1.743, 23.522], [9.907, 1.898, 20.428], [1.119, 3.21, 22.131], [1.121, 6.994, 23.517], [2.75, 1.762, 19.829], [6.515, 7.082, 19.361], [8.228, 0.504, 19.776], [6.379, 0.452, 23.895], [4.622, 3.204, 22.129], [2.871, 5.701, 23.883], [9.875, 9.58, 22.424], [8.118, 5.736, 21.94], [2.87, 4.324, 22.418], [8.119, 3.209, 22.133], [1.114, 5.734, 21.937], [4.084, 10.358, 14.597], [7.109, 7.474, 16.2], [4.539, 4.548, 18.025], [0.207, 7.456, 15.707], [3.084, 4.479, 20.177], [2.872, 8.14, 23.949], [4.915, 1.904, 18.352], [4.488, 0.517, 19.813], [9.757, 4.555, 20.319], [6.373, 5.701, 23.897], [9.95, 9.188, 16.471], [6.372, 8.142, 23.954], [10.019, 8.76, 18.499], [6.378, 9.576, 22.426], [8.13, 0.485, 21.942], [1.002, 0.712, 19.883], [8.025, 5.81, 19.828], [6.371, 4.327, 22.423], [10.048, 0.995, 18.283], [9.87, 2.894, 23.951], [2.872, 0.451, 23.891], [8.124, 6.99, 23.525], [2.871, 2.892, 23.949], [7.723, 2.123, 18.78], [9.965, 9.752, 20.302], [1.124, 8.46, 22.127], [9.869, 5.702, 23.893], [2.875, 9.576, 22.424], [1.908, 4.986, 12.856], [1.13, 3.809, 18.509], [0.35, 0.934, 16.349], [1.893, 7.9, 14.968], [6.227, 10.009, 16.434], [7.992, 9.542, 15.128], [9.975, 5.597, 15.825], [1.109, 7.377, 17.781], [10.477, 4.101, 12.193], [4.458, 7.321, 17.908], [8.064, 9.376, 18.456], [1.085, 5.752, 19.661], [2.767, 8.823, 13.363], [6.455, 7.247, 13.013], [9.607, 7.064, 19.445], [2.701, 1.766, 16.815], [6.469, 3.458, 17.519], [7.749, 6.203, 14.405], [7.718, 2.347, 13.962], [9.245, 7.807, 14.36]]}, "structure_after_r2SCAN": {"cell_angstrom": [10.5, 10.5, 29.0], "elements": "O O Si O O O O Si Si O O Si O O O Si O O Si Si Si O O Si O O O Si O O Si Si O O O O O Si Si O O O Si Si O O Si O O Si O O O O O O O O O Si O Si Si O O O O Si Si O O Si O Hf O Hf O Hf Hf O O Hf Hf O O O O Hf O O O O O O O Hf O Hf O Hf O Hf O O Hf O O Hf O O O Hf O Hf O O O O O Hf O O O Hf O O O O Hf Hf O Hf Hf Hf O O O Hf O O O O O Hf O O Gd O O Gd O O Gd O O Gd Gd O O O Dy Gd Dy O", "tags": "01110100010100111001001000001100110001001010111011101010000110101111011111221112112122221122211211111212211122222222111112111212122112122221122211111111111111111111", "positions_angstrom": [[2.293, 9.936, 7.022], [7.801, 0.653, 9.921], [9.422, 4.028, 15.652], [3.0, 5.356, 10.539], [10.026, 10.475, 7.227], [4.24, 9.821, 18.037], [7.614, 9.796, 5.918], [3.198, 8.731, 6.427], [0.568, 2.601, 8.495], [1.498, 9.354, 11.856], [9.346, 1.275, 5.13], [5.012, 0.114, 13.285], [1.461, 1.271, 8.503], [9.196, 4.045, 5.262], [6.018, 2.65, 11.45], [6.56, 6.375, 9.607], [2.871, 6.965, 19.86], [6.15, 9.936, 8.074], [1.002, 10.329, 7.921], [6.08, 4.235, 11.847], [3.392, 6.002, 7.304], [3.493, 7.612, 7.58], [7.138, 4.382, 13.015], [0.441, 7.893, 5.627], [5.853, 1.203, 6.112], [0.282, 7.858, 7.269], [1.754, 5.787, 7.37], [6.083, 5.442, 6.569], [4.594, 4.561, 12.446], [5.125, 0.474, 10.281], [0.398, 6.431, 8.079], [9.341, 2.633, 6.051], [6.335, 4.999, 10.436], [3.667, 2.784, 10.22], [2.081, 8.043, 5.355], [0.166, 2.857, 6.953], [4.703, 9.292, 5.946], [3.038, 4.114, 9.527], [6.062, 10.117, 6.457], [10.09, 9.16, 5.046], [6.563, 0.35, 13.549], [6.029, 2.026, 8.573], [3.254, 5.415, 12.143], [9.2, 10.286, 5.822], [0.912, 9.402, 9.249], [1.488, 3.751, 9.178], [0.358, 9.526, 10.773], [9.614, 5.577, 7.483], [10.205, 0.483, 10.961], [4.676, 1.831, 11.058], [9.75, 2.521, 9.452], [6.267, 6.156, 8.012], [5.61, 7.475, 10.399], [4.55, 5.86, 6.102], [3.797, 6.986, 12.373], [10.116, 6.56, 5.115], [7.469, 5.895, 5.796], [5.995, 3.833, 6.573], [8.076, 2.392, 7.03], [6.342, 0.573, 9.23], [4.824, 9.227, 12.375], [9.087, 5.544, 5.907], [9.041, 1.512, 10.562], [3.85, 4.76, 8.273], [9.671, 8.444, 11.011], [9.402, 5.883, 11.851], [8.093, 6.846, 9.721], [9.435, 6.905, 10.626], [6.465, 2.39, 7.055], [8.791, 2.418, 11.855], [0.23, 6.479, 9.661], [5.298, 7.699, 11.989], [6.238, 4.567, 20.168], [6.162, 8.351, 17.685], [4.564, 0.405, 21.846], [8.056, 1.667, 23.425], [9.061, 0.859, 14.92], [2.786, 8.356, 18.495], [2.994, 3.105, 18.367], [6.302, 2.818, 23.854], [5.786, 2.166, 15.72], [4.595, 0.806, 16.435], [9.802, 4.253, 22.323], [8.212, 4.559, 18.164], [4.564, 5.655, 21.841], [9.809, 0.376, 23.8], [1.053, 0.41, 21.842], [4.558, 6.914, 23.423], [6.261, 10.181, 20.13], [9.806, 3.592, 14.128], [9.812, 8.068, 23.852], [8.06, 8.383, 22.039], [4.561, 8.382, 22.034], [1.277, 9.807, 18.249], [2.867, 9.644, 20.218], [4.557, 1.667, 23.426], [9.954, 2.915, 16.659], [4.595, 5.786, 19.544], [7.78, 4.013, 15.587], [9.536, 3.05, 18.733], [4.133, 1.249, 12.472], [1.054, 1.668, 23.424], [9.836, 1.822, 20.357], [1.053, 3.134, 22.033], [1.055, 6.918, 23.419], [2.682, 1.67, 19.741], [6.445, 7.009, 19.303], [8.164, 0.431, 19.7], [6.313, 0.377, 23.797], [4.556, 3.129, 22.031], [2.806, 5.625, 23.785], [9.809, 9.505, 22.326], [8.052, 5.66, 21.842], [2.805, 4.248, 22.32], [8.054, 3.134, 22.035], [1.048, 5.658, 21.839], [4.031, 10.342, 14.573], [7.032, 7.43, 16.197], [4.456, 4.498, 17.948], [0.16, 7.376, 15.693], [3.032, 4.397, 20.092], [2.806, 8.065, 23.851], [4.852, 1.852, 18.309], [4.412, 0.446, 19.742], [9.674, 4.476, 20.236], [6.307, 5.625, 23.798], [9.915, 9.118, 16.409], [6.306, 8.067, 23.856], [9.948, 8.7, 18.437], [6.312, 9.5, 22.328], [8.064, 0.41, 21.844], [0.929, 0.653, 19.814], [7.956, 5.736, 19.749], [6.305, 4.252, 22.325], [9.959, 0.909, 18.231], [9.804, 2.819, 23.852], [2.806, 0.376, 23.793], [8.058, 6.915, 23.427], [2.805, 2.817, 23.85], [7.657, 2.05, 18.724], [9.903, 9.682, 20.222], [1.058, 8.385, 22.029], [9.803, 5.626, 23.795], [2.809, 9.501, 22.326], [1.916, 4.956, 12.85], [1.068, 3.694, 18.44], [0.349, 0.865, 16.304], [1.862, 7.77, 14.973], [6.164, 9.963, 16.401], [7.946, 9.499, 15.087], [9.9, 5.546, 15.875], [1.049, 7.324, 17.735], [10.454, 4.079, 12.176], [4.403, 7.285, 17.858], [8.015, 9.317, 18.374], [1.019, 5.674, 19.563], [2.733, 8.762, 13.389], [6.43, 7.246, 12.984], [9.506, 6.998, 19.339], [2.671, 1.713, 16.741], [6.395, 3.405, 17.5], [7.682, 6.149, 14.422], [7.677, 2.306, 13.955], [9.223, 7.718, 14.338]]}, "notes_on_the_results": {"known_limit": "Where our DFT code holds a lanthanide's 4f shell in the core, it uses pslibrary's PAW files with an added f projector. That projector was set by agreement with VASP, so a repeat in VASP isn't wholly independent. "}, "run_times": ["melt and quench of 2 cells with the learned potential PET-MAD, 64 runs (164 atoms): 1,963 to 4,196 s each on 4 vCPUs (AMD EPYC, Intel Xeon).", "r²SCAN relaxation in VASP, 128 runs (164 atoms): 984 to 3,728 s each on 16 vCPUs (AMD EPYC, Intel Xeon).", "HSE06 single point in VASP, 4 runs (164 atoms): 1,331 to 1,927 s each on 16 vCPUs (AMD EPYC, Intel Xeon)."]}